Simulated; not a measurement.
{"formula": "BSb", "space_group": "F-43m", "property": "relaxed structure and ground state", "method": {"name": "BEEF-vdW", "program": "VASP 6.6.1", "in_general": "The crystal is relaxed with density functional theory in VASP, a plane-wave PAW code, using BEEF-vdW, a nonlocal van der Waals functional that was trained on molecules, solids and surfaces, with spin. DFT starts from a learned potential's guess (PET-MAD or PET-OMat) where that lies near the starting structure, and from the starting structure too where the guess goes far. A few collinear magnetic orders are tried wherever a moment survives, and the relaxation keeps the starting symmetry unless such an order lowers it. All this is at 0 K, for perfectly ordered crystals, without zero-point energy, spin–orbit coupling or a Hubbard U. VASP gives the energies, forces and stresses, and our own optimiser moves the atoms and the cell, with the stress corrected for the finite cutoff."}, "values": {"volume_Å3_per_atom": 18.56, "density_g_per_cm3": 5.93, "formation_energy_eV_per_atom": 0.378, "band_gap_eV": 0.87, "least_direct_gap_eV": 2.31, "magnetic_order": "none"}, "structure": {"cell": {"a": 5.295}, "sites": [["B", "4a", 0, 0, 0], ["Sb", "4c", 0.25, 0.25, 0.25]], "relaxed_in": "BEEF-vdW", "starting_structure": "a calculated one from the Materials Project", "before_relaxation": {"space_group": "F-43m", "cell": {"a": 5.282}, "sites": [["B", "4a", 0, 0, 0], ["Sb", "4c", 0.25, 0.25, 0.25]]}}, "notes_on_the_results": {"notes": ["Relaxed BSb: space group F-43m, 2 atoms in the primitive cell, 18.56 Å³ per atom, 5.93 g/cm³", "Neighbours: B has 4 Sb at 2.29 Å. Sb has 4 B at 2.29 Å [SbB₄ tetrahedron]. The shortest Sb–Sb distance is 3.74 Å.", "Formation energy: 0.378 eV per atom, from α-rhombohedral B (space group R-3m) and rhombohedral Sb (space group R-3m).", "Magnetism: no moments survive from a start with parallel spins.", "Band gap (BEEF-vdW): 0.87 eV, indirect, from Γ to a point near k = (0.9, 0, 0). The least direct gap is 2.31 eV, at Γ. Here k is in the reciprocal axes of the conventional cell."]}, "run_times": {"this_calculation": ["The learned potential PET-MAD, first guess at the structure, which DFT may not use (2 atoms): 13 s on 4 vCPUs (AMD EPYC).", "VASP, BEEF-vdW single point, 2 runs (2 atoms): 12 s (5×5×5 k-mesh, spin-polarised, light settings) and 12 s (8×8×8 k-mesh) on 16 vCPUs.", "The learned potential PET-OMat, finite-difference Hessian to precondition DFT's relaxation (2 atoms): 11 s on 4 vCPUs (AMD EPYC).", "VASP, BEEF-vdW relaxation (2 atoms, 6×6×6 k-mesh, 3 steps): 33 s on 16 vCPUs (AMD EPYC).", "VASP, BEEF-vdW single point with band energies (2 atoms, 8×8×8 k-mesh, bands at 116 k-points): 18 s on 16 vCPUs (Intel Xeon).", "Together these used 22 vCPU-minutes."]}}